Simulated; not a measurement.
{"formula": "AgCuRhO4", "space_group": "Imma", "property": "magnetocrystalline anisotropy and orbital moments", "method": {"name": "r²SCAN with spin–orbit coupling, by second variation with a local stand-in for r²SCAN's exchange–correlation kernel in the spins' response", "program": "dft", "known_error": "On 20 ferromagnetic metals in our tests, given their measured structures and orders, it had the measured easy direction for 15 and the anisotropy constant within a factor of two for 10, but another order can reverse its sign."}, "notes": ["These values belong to the calculated collinear order, which may well not be the real one, and another order would have others.", "The finest k-mesh has 1,960 points, with 100 empty bands and a smearing of 0.1 eV.", "An element's sites are numbered as they come in the structure.", "The remaining notes are on the crystal's structure and ground state.", "r²SCAN+U can choose the wrong magnetic order, or give one to a crystal that really has none."], "caution": "The crystal's structure or ground state is in some doubt; see the notes after the results.", "structure": {"cell": {"a": 5.657, "b": 6.086, "c": 9.74}, "sites": [["Ag", "4e", 0, 0.25, 0.6648], ["Cu", "4c", 0.25, 0.25, 0.25], ["Rh", "4a", 0, 0, 0], ["O", "8h", 0, 0.0444, 0.203], ["O", "8i", 0.2212, 0.25, 0.9904]], "relaxed_in": "r²SCAN+U (U = 3 eV on Cu)", "starting_structure": "a calculated one from the Alexandria database"}, "values": {"anisotropy_constant_MJ_per_m3": null}, "ground_state": {"method": "r²SCAN+U", "program": "dft", "energy_above_hull_meV_per_atom": 68, "magnetic_order": "ferrimagnetic"}, "notes_on_the_results": {"notes": ["None of the figures below is given as a value, since it is an oxide or a halide that comes out as a metal, which is often false and then spoils the anisotropy.", "Spin–orbit coupling is added to the collinear state by second variation. In r²SCAN the spin moments within atomic spheres are Ag 0.13, Cu −0.27, Rh 0.52, O2 0.22 μB. This calculation leaves out the U, so its moments and gap differ from the ground state's. The net spin moment gives μ₀M = 0.13 T. The magnetic atoms are taken to be those of Cu and Rh.", "The easiest direction comes out as b. Spins along a cost 0.336 meV per magnetic atom more, and along c, the hardest, 0.503. The barrier between the first two is K = 1.28 MJ/m³, to within about 0.30 from the k-points and their smearing.", "Orbital moments within atomic spheres, in second variation, with the spins along b and then along a, and positive where parallel to the atom's spin: Ag 0.025 and 0.014; Cu 0.008 and 0.011; Rh 0.088 and 0.031; O2 0.013 and 0.010 μB.", "In the calculated order, spins are parallel out to 3.04 Å, and opposed in all of the Cu–Rh pairs at 3.20 Å. The real crystal's pattern can be another.", "The remaining notes are on the crystal's structure and ground state.", "The crystal comes out as a metal with its U, which suits insulators: a U favours moments, and an order of charges or orbitals that would open a gap can be missed.", "The ground state leaves out spin–orbit coupling, which is strong on Rh, and can change or remove the moments, and with them the order and any gap."]}, "run_times": {"this_property": ["r²SCAN single point with force-theorem magnetic anisotropy, 2 runs (14 atoms, 245 k-points, spin-polarised): 35 s and 2.0 min (1,960-point k-mesh for the non-self-consistent bands) on 16 vCPUs (AMD EPYC).", "pymatgen, Ewald sums of magnetic dipoles: 1 s on 4 vCPUs (Intel Xeon).", "Together these used 41 vCPU-minutes."]}}